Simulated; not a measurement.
{"formula": "Sr2PdZn5", "space_group": "Cmcm", "property": "relaxed structure and formation energy", "method": {"name": "r²SCAN", "program": "dft", "known_error": "On alloys and other crystals with few anions or none in our tests, it missed measured formation enthalpies by 0.05 eV per atom and volumes by 1.5% on average. Its competing phases and elements may have used any of our builds. Put on one zero, their energies agreed within 0.13 meV per atom in nine of ten, but about one magnetic run in fifty ended in another state."}, "notes": ["A learned potential took the relaxation's first steps, and DFT finished it. No distortion of lower symmetry was looked for, except any that an order of spins or orbitals brings, so the crystal may be unstable against one.", "The hull is built from a list of measured and predicted phases of these elements, in the same method. Most of those were relaxed by a learned potential and then loosely by DFT, which in a few left the potential's cell as it was.", "In our tests the cohesive energies of 22 transition metals missed by 0.4 eV per atom on average, and a compound carries its elements' errors in proportion.", "The states at the Fermi level are averaged over about 0.1 eV.", "A label such as Sr1 counts that element's sites, in the structure's order.", "The formation energy is relative to fcc Sr (ferromagnetic in r²SCAN, unlike the real metal; the moments lower that metal by about 8 meV per Sr atom), fcc Pd (ferromagnetic in r²SCAN, unlike the real metal; the moments lower that metal by about 10 meV per Pd atom) and hcp Zn.", "Our list of phases has no other structure of this formula, so none was compared."], "structure": {"cell": {"a": 4.5, "b": 16.44, "c": 9.14}, "sites": [["Sr", "4a", 0, 0, 0], ["Sr", "4c", 0, 0.1969, 0.25], ["Pd", "4c", 0, 0.5617, 0.25], ["Zn", "4c", 0, 0.404, 0.25], ["Zn", "8f", 0, 0.1853, 0.6126], ["Zn", "8f", 0, 0.3455, 0.5148]], "relaxed_in": "r²SCAN", "before_relaxation": {"source": "a calculated one from the Alexandria database", "space_group": "Cmcm", "cell": {"a": 4.535, "b": 16.634, "c": 9.292}, "sites": [["Sr", "4a", 0, 0, 0], ["Sr", "4c", 0, 0.1972, 0.25], ["Pd", "4c", 0, 0.5623, 0.25], ["Zn", "4c", 0, 0.4052, 0.25], ["Zn", "8f", 0, 0.187, 0.612], ["Zn", "8f", 0, 0.3463, 0.5165]]}}, "values": {"formation_energy_eV_per_atom": -0.325, "energy_above_hull_meV_per_atom": 50, "cohesive_energy_eV_per_atom": 2.21, "band_gap_eV": 0.0, "states_at_fermi_level_per_eV_per_atom": 0.47, "unenhanced_sommerfeld_coefficient_mJ_per_K2_per_mol_of_atoms": 1.12, "density_g_per_cm3": 5.98, "volume_Å3_per_atom": 21.13, "magnetic_order": "none", "dimensions_of_bonding": 3, "is_polar": false, "nearest_neighbours_Å": {"Zn–Zn": 2.51, "Pd–Zn": 2.59, "Sr–Pd": 3.16, "Sr–Zn": 3.19}, "neighbours": {"Sr1": "10 Zn (2 at 3.21, 4 at 3.40 and 4 at 3.57 Å) and 4 Pd at 3.36 Å", "Sr2": "2 Pd at 3.16 Å and 13 Zn at 3.19 to 3.44 Å", "Pd": "3 Zn (1 at 2.59 and 2 at 2.64 Å) and 6 Sr (2 at 3.16 and 4 at 3.36 Å)", "Zn1": "1 Pd at 2.59 Å, 6 Zn (2 at 2.60 and 4 at 2.97 Å) and 5 Sr (1 at 3.40 and 4 at 3.57 Å)", "Zn2": "6 Zn at 2.51 to 2.97 Å and 4 Sr (1 at 3.21, 2 at 3.22 and 1 at 3.32 Å)", "Zn3": "4 Zn (2 at 2.58, 1 at 2.60 and 1 at 2.78 Å), 1 Pd at 2.64 Å and 5 Sr (2 at 3.19, 2 at 3.40 and 1 at 3.44 Å)"}, "shortest_distances_of_other_pairs_Å": {"Sr–Sr": 3.96}, "lowest_mixture_of_other_formulas": [{"formula": "SrZn5", "space_group": "Pnma", "share_of_atoms": 0.5, "formation_energy_eV_per_atom": -0.26, "structure_is_from": "the Materials Project"}, {"formula": "SrPdZn", "space_group": "P6_3/mmc", "share_of_atoms": 0.375, "formation_energy_eV_per_atom": -0.573, "structure_is_from": "Alexandria"}, {"formula": "SrZn2", "space_group": "Imma", "share_of_atoms": 0.125, "formation_energy_eV_per_atom": -0.246, "structure_is_from": "the Materials Project"}], "energy_above_that_mixture_meV_per_atom": 50}, "notes_on_the_results": {"notes": ["No lower state came from starting with parallel spins."]}, "run_times": {"relaxation_and_ground_state": ["The learned potential PET-MAD, first guess at the structure, which DFT may not use (16 atoms): 12 s on 4 vCPUs (Intel Xeon).", "r²SCAN single point, 2 runs (16 atoms): 14 s (120 k-points, light settings) and 21 s (45 k-points, spin-polarised) on 4 vCPUs.", "r²SCAN single point, 3 runs (16 atoms): from 10 s (120 k-points, spin-polarised, light settings) to 15 s (270 k-points) on 16 vCPUs, summing to 36 s.", "r²SCAN relaxation (16 atoms, 108 k-points, 4 steps): 11 s on 16 vCPUs (AMD EPYC).", "r²SCAN single point with band energies (16 atoms, 144 k-points, bands at 142 k-points): 32 s on 16 vCPUs (AMD EPYC).", "Together these used 24 vCPU-minutes."]}}